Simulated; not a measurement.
{"formula": "PdSn4P2", "space_group": "P2/m", "property": "band gap", "method": {"name": "HSE06, without phonons or spin–orbit coupling, but for the values that name the coupling", "program": "dft", "known_error": "In our tests HSE06 closed several narrow gaps, of up to 0.3 eV, and an optical one of 0.75 eV. A zero can also be false where the real crystal has a lower symmetry."}, "values": {"band_gap_eV": 0.0, "band_gap_with_spin_orbit_eV": 0.0}, "structure": {"cell": {"a": 6.764, "b": 3.946, "c": 7.265, "beta": 115.74}, "sites": [["Pd", "1a", 0, 0, 0], ["Sn", "2m", 0.2798, 0, 0.8381], ["Sn", "2n", 0.2332, 0.5, 0.2498], ["P", "2n", 0.3391, 0.5, 0.6416]], "relaxed_in": "r²SCAN+rVV10", "starting_structure": "a calculated one from the Alexandria database"}, "ground_state": {"method": "r²SCAN+rVV10", "program": "dft", "energy_above_hull_meV_per_atom": 31, "band_gap_eV": 0.0, "band_gap_with_spin_orbit_eV": 0.0, "magnetic_order": "none"}, "notes_on_the_results": {"notes": ["When HSE06 is made self-consistent with spin–orbit coupling, there is still no gap."]}, "run_times": {"this_property": ["HSE06 single point with band energies (7 atoms, 96 k-points, bands at 5 k-points): 17 s on 16 vCPUs (AMD EPYC).", "r²SCAN+SOC single point with band energies (7 atoms, 168 k-points, with a search for the band edges over many further k-points): 16 s on 16 vCPUs (AMD EPYC).", "HSE06+SOC single point with band energies (7 atoms, 96 k-points, bands at 3 k-points): 2.2 min on 16 vCPUs (AMD EPYC).", "r²SCAN single point (7 atoms, 54 k-points): 7 s on 4 vCPUs (AMD EPYC).", "r²SCAN single point (7 atoms, 560 k-points): 12 s on 16 vCPUs (AMD EPYC).", "r²SCAN single point with band energies (7 atoms, 240 k-points, bands at 381 k-points): 11 s on 16 vCPUs (AMD EPYC).", "Together these used 51 vCPU-minutes."]}}